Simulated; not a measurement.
{"formula": "SrCaLa14", "space_group": "P4/mmm", "property": "Bader charges", "method": {"name": "r²SCAN, with Bader's analysis of the density", "program": "our DFT code", "known_error": "In our tests on over 100 crystals, our DFT code's and VASP's mean charges of an element differed by 0.01 e in the median, and by about 0.3 e at most, in perchlorates, where our DFT code's match a calculation with all the electrons."}, "notes": ["Sites are numbered by element in the order of the structure's list, and are given only where an element's atoms differ by 0.05 e or more.", "A Bader charge is not an oxidation state: in a salt it's usually smaller, and in an alloy it also counts how the atoms share the space.", "Our own script averages the atoms' charges, and gives any maximum of the density on a bond between two like atoms of a non-metal or metalloid to those atoms.", "Electrons between the atoms, as in an electride, count as an atom's unless the density has a maximum there.", "The remaining notes are on the crystal's structure and ground state.", "r²SCAN can give a metal moments that are too large, or that the real one lacks, and can choose the wrong order."], "values": {"mean_charges_e": {"Sr": 0.92, "Ca": 1.04, "La": -0.14}, "charges_of_unlike_sites_e": {"La1": -0.01, "La2": -0.02, "La3": 0.03, "La4": -0.31, "La5": -0.17}, "mean_basin_volumes_Å3": {"Sr": 25.9, "Ca": 20.4, "La": 42.4}}, "structure": {"cell": {"a": 7.629, "c": 10.99}, "sites": [["Sr", "1a", 0, 0, 0], ["Ca", "1c", 0.5, 0.5, 0], ["La", "1b", 0, 0, 0.5], ["La", "1d", 0.5, 0.5, 0.5], ["La", "2e", 0, 0.5, 0.5], ["La", "2f", 0, 0.5, 0], ["La", "8r", 0.2519, 0.2519, 0.2616]], "relaxed_in": "r²SCAN", "starting_structure": "a calculated one from the Alexandria database"}, "ground_state": {"method": "r²SCAN", "program": "our DFT code", "energy_above_hull_meV_per_atom": 22, "magnetic_order": "antiferromagnetic"}, "run_times": {"this_property": ["Our DFT code, r²SCAN single point with Bader charges (32 atoms, 243 k-points, spin-polarised): 4.7 min on 16 vCPUs (Intel Xeon)."]}}